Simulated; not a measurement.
{"formula": "TiCo6Ga5", "space_group": "Cmmm", "property": "Bader charges", "method": {"name": "r²SCAN, with Bader's analysis of the density", "program": "our DFT code", "known_error": "In our tests on over 100 crystals, our DFT code's and VASP's mean charges of an element differed by 0.01 e in the median, and by about 0.3 e at most, in perchlorates, where our DFT code's match a calculation with all the electrons."}, "notes": ["Sites are numbered by element in the order of the structure's list, and are given only where an element's atoms differ by 0.05 e or more.", "A Bader charge is not an oxidation state: in a salt it's usually smaller, and in an alloy it also counts how the atoms share the space.", "Our own script averages the atoms' charges, and gives any maximum of the density on a bond between two like atoms of a non-metal or metalloid to those atoms.", "Electrons between the atoms, as in an electride, count as an atom's unless the density has a maximum there.", "The remaining notes are on the crystal's structure and ground state.", "r²SCAN puts the magnetic metals Cr, Fe and Co too low in energy beside many of their compounds, so one that has been made can seem unstable, most of all where that element is among its competing phases.", "r²SCAN can give a metal moments that are too large, or that the real one lacks, and can choose the wrong order."], "values": {"mean_charges_e": {"Ti": 1.38, "Co": -0.43, "Ga": 0.23}, "charges_of_unlike_sites_e": {"Co1": -0.48, "Co2": -0.4, "Ga1": 0.16, "Ga2": 0.21, "Ga3": 0.29}, "mean_basin_volumes_Å3": {"Ti": 9.0, "Co": 12.4, "Ga": 11.8}}, "structure": {"cell": {"a": 4.105, "b": 12.33, "c": 5.632}, "sites": [["Ti", "2a", 0, 0, 0], ["Co", "4l", 0, 0.5, 0.2553], ["Co", "8n", 0, 0.1675, 0.2514], ["Ga", "2d", 0, 0, 0.5], ["Ga", "4i", 0, 0.336, 0], ["Ga", "4j", 0, 0.3336, 0.5]], "relaxed_in": "r²SCAN", "starting_structure": "a calculated one from the Alexandria database"}, "ground_state": {"method": "r²SCAN", "program": "our DFT code", "energy_above_hull_meV_per_atom": 5, "magnetic_order": "antiferromagnetic"}, "run_times": {"this_property": ["Our DFT code, r²SCAN single point with Bader charges (12 atoms, 576 k-points, spin-polarised): 99 s on 16 vCPUs (AMD EPYC)."]}}